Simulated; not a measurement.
{"formula": "HfCrB4", "space_group": "Pbam", "property": "electric field gradients and quadrupole couplings", "method": {"name": "r²SCAN", "program": "dft", "known_error": "In our tests on 74 crystals, none a known magnet or with a U, 83 quadrupole couplings lay typically 10% from the measured ones, but small ones can be far off, and in four salts with nearly degenerate d orbitals Fe's Mössbauer splittings were mostly 1.6 to 3 times too large."}, "notes": ["The gradients are for atoms at rest. Vzz is the tensor's principal value of largest size. A coupling is the size of eQVzz/h, for the isotope's tabulated quadrupole moment Q (Stone, IAEA, INDC(NDS)-0833, 2021). A site's number counts its element's sites in the structure's order.", "Spin–orbit coupling is left out, which can move the gradients at and beside Hf. In our tests it moved some heavy elements' by next to nothing, and Bi's in Bi₂Se₃ by over half.", "The gradients are those of the magnetic state, whose order, uneven filling of the orbitals or slight distortion can give a site a gradient or an asymmetry that the structure's symmetry forbids. Where it makes a site's atoms differ, the largest is given. An NQR line leaves out the hyperfine field of that order, which would split it.", "The remaining notes are on the crystal's structure and ground state.", "r²SCAN puts the magnetic metals Cr, Fe and Co too low in energy beside many of their compounds, so one that has been made can seem unstable, most of all where that element is among its competing phases.", "r²SCAN can give a metal moments that are too large, or that the real one lacks, and can choose the wrong order."], "caution": "Some of these results are doubtful; see the notes after them.", "structure": {"cell": {"a": 5.801, "b": 11.215, "c": 3.278}, "sites": [["Hf", "4g", 0.128, 0.1496, 0], ["Cr", "4g", 0.1324, 0.4123, 0], ["B", "4h", 0.0235, 0.6941, 0.5], ["B", "4h", 0.1157, 0.548, 0.5], ["B", "4h", 0.1325, 0.968, 0.5], ["B", "4h", 0.2086, 0.813, 0.5]], "relaxed_in": "r²SCAN", "starting_structure": "a calculated one from the Alexandria database"}, "values": {"sites": {"Hf": {"Vzz_1e21_V_per_m2": -8.08, "asymmetry": 0.08, "isotope": "177Hf", "quadrupole_coupling_size_MHz": 658, "highest_NQR_line_MHz": 141}, "Cr": {"Vzz_1e21_V_per_m2": 2.35, "asymmetry": 0.86, "isotope": "53Cr", "quadrupole_coupling_size_MHz": 8.51, "highest_NQR_line_MHz": 4.75}, "B1": {"Vzz_1e21_V_per_m2": -0.78, "asymmetry": 0.31, "Vzz_axis": "at 14° to its shortest bond (to B)", "isotope": "11B", "quadrupole_coupling_size_MHz": 0.763, "highest_NQR_line_MHz": 0.387}, "B2": {"Vzz_1e21_V_per_m2": -0.33, "asymmetry": 0.81, "Vzz_axis": "towards a neighbouring B", "isotope": "11B", "quadrupole_coupling_size_MHz": 0.324, "highest_NQR_line_MHz": 0.179}, "B3": {"Vzz_1e21_V_per_m2": -0.78, "asymmetry": 0.01, "Vzz_axis": "at 12° to its shortest bond (to B)", "isotope": "11B", "quadrupole_coupling_size_MHz": 0.77, "highest_NQR_line_MHz": 0.385}, "B4": {"Vzz_1e21_V_per_m2": -0.73, "asymmetry": 0.82, "Vzz_axis": "towards a neighbouring B", "isotope": "11B", "quadrupole_coupling_size_MHz": 0.721, "highest_NQR_line_MHz": 0.398}}}, "ground_state": {"method": "r²SCAN", "program": "dft", "energy_above_hull_meV_per_atom": 24, "magnetic_order": "ferromagnetic", "kind_of_order_is_decided_in_this_method": false}, "notes_on_the_results": {"notes": ["By Löwdin's projections, B1's p orbital along the axis of Vzz holds 0.90 electrons, and the two across it 0.87 each on average; B3's p orbital along the axis of Vzz holds 0.90 electrons, and the two across it 0.87 each on average; B4's p orbital along the axis of Vzz holds 0.89 electrons, and the two across it 0.87 each on average. These counts move charge from anions to cations, so they compare only between sites with like neighbours, and to about 0.03 electron. In our tests an imbalance of under 0.2 electron followed the gradient poorly.", "At Hf and Cr, a coarser mesh of k-points may change the gradient by up to a quarter, or by 0.04 × 10²¹ V/m² where it is small.", "Where the asymmetry is near 1, Vzz's sign and axis say little.", "The remaining notes are on the crystal's structure and ground state.", "The magnetic order is undecided, since the lowest states are too close to rank with confidence."]}, "run_times": {"this_property": ["r²SCAN single point with electric field gradients, 2 runs (24 atoms, spin-polarised): 74 s (396 k-points) and 4.3 min (864 k-points) on 16 vCPUs (Intel Xeon).", "r²SCAN single point (24 atoms, 512 k-points, spin-polarised): 2.0 min on 16 vCPUs (Intel Xeon).", "Together these used 2.0 vCPU-hours."]}}